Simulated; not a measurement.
{"material": "amorphous Mg₀.₇Y₀.₃O₁.₁₅ on Si", "family": "amorphous insulators on silicon, germanium and other cubic channels", "design": {"channel": "Si", "host": "Mg", "guest": "Y", "share": 0.3, "nitrogen": 0}, "what": "one cell of amorphous Mg₀.₇Y₀.₃O₁.₁₅", "formula": "Mg38Y16O62", "method": "Quenched from the melt with the learned potential PET-MAD, which also gave the vibrations, and relaxed with its cell in r²SCAN (our DFT code). The gap with vibrations is from one snapshot, so its difference from the gap at rest is noisy. A gap is at Γ. It passes over one filled level for every 20 anions, and up to as many empty ones that are spread over fewer than ten atoms. The optical permittivity is from r²SCAN in VASP.", "check_against_measurements": {"summary": "This method failed its check, against internal photoemission from one group on 12 channels and photoemission from seven groups on silicon. Between channels, a change in the insulator's conduction edge over the channel's valence edge was 0.68 eV off (root mean square), where 0.5 was allowed and predicting no change gives 0.70. A change of insulator was 0.69 eV off for electrons, against 0.64, and 0.87 for holes, against 0.92. Without silica, both were about twice as far off as predicting no change. Against internal photoemission, the conduction edges of insulators other than silica lay 0.5 eV too low on silicon, on average, and 0.5 eV too high on germanium. Barriers for holes were 0.7 eV too high on average, and Al₂O₃'s and HfO₂'s on silicon 0.9 to 2.3 eV too high. Nine of the alloy channels weren't compared, SiGe among them. The channel's gap, which the barrier for electrons subtracts, is unchecked, as are the density, the permittivity and the bonds.", "properties": {}}, "caveats": ["By our own rule, a cell is partly crystallised if its cations' strongest Bragg peak is over half a perfect crystal's. Glassy ones have 0.15 to 0.4 of it, and some lie between.", "The hybrid's gaps of these glasses can miss those of real films by about 2 eV either way. Silica's is 9.9 eV against a measured 8.9 (Afanas'ev and Stesmans, 2000)."], "quench_ps": 13.8, "partly_crystallised": false, "density_g_cm3": 3.719, "optical_permittivity_zz": 3.209, "gap_ev": {"r2scan": 3.642, "hse06": 4.622, "dielectric_dependent_pbe0": 5.913, "dielectric_dependent_pbe0_with_vibrations": 5.713}, "cations": {"Mg": {"anions_around": 4.447, "median_bond_angstrom": 2.004}, "Y": {"anions_around": 6.062, "median_bond_angstrom": 2.286}}, "largest_force_left_ev_angstrom": 0.022, "structure_from_learned_potential": {"lattice_angstrom": [[11.478, 0.0, 0.0], [0.0, 11.478, 0.0], [0.0, 0.0, 11.478]], "sites_fractional": [["O", 0.3474, 0.1051, 0.5276], ["O", 0.8057, 0.31, 0.4644], ["Y", 0.454, 0.2318, 0.4119], ["Y", 0.8522, 0.0035, 0.1482], ["Mg", 0.07, 0.5681, 0.6693], ["O", 0.146, 0.093, 0.8793], ["O", 0.092, 0.3429, 0.8419], ["Mg", 0.058, 0.1616, 0.2152], ["Mg", 0.0975, 0.8535, 0.6008], ["Mg", 0.5631, 0.3687, 0.7468], ["O", 0.9311, 0.9223, 0.7532], ["Mg", 0.4967, 0.771, 0.2386], ["Mg", 0.3212, 0.1597, 0.8982], ["O", 0.5043, 0.6979, 0.9387], ["Mg", 0.391, 0.9471, 0.615], ["O", 0.102, 0.259, 0.5347], ["Mg", 0.0494, 0.2147, 0.967], ["Mg", 0.9005, 0.3331, 0.1306], ["Mg", 0.9431, 0.9472, 0.4298], ["Mg", 0.9531, 0.675, 0.0787], ["O", 0.8228, 0.9663, 0.9661], ["O", 0.2465, 0.5931, 0.9256], ["O", 0.0666, 0.0166, 0.5446], ["O", 0.9726, 0.4788, 0.5567], ["Mg", 0.7847, 0.1701, 0.3755], ["Mg", 0.6658, 0.3787, 0.5294], ["O", 0.8658, 0.6445, 0.2509], ["O", 0.7474, 0.5585, 0.4978], ["O", 0.3269, 0.37, 0.4339], ["O", 0.0272, 0.4292, 0.3024], ["O", 0.5695, 0.4114, 0.3904], ["Mg", 0.5744, 0.0676, 0.844], ["O", 0.1429, 0.7216, 0.703], ["Y", 0.1478, 0.4261, 0.4487], ["Y", 0.0445, 0.7282, 0.327], ["O", 0.6768, 0.7897, 0.4255], ["Mg", 0.1847, 0.1207, 0.4622], ["Mg", 0.9959, 0.9542, 0.9189], ["O", 0.9321, 0.2029, 0.7013], ["O", 0.9641, 0.7897, 0.5008], ["O", 0.3046, 0.2609, 0.7465], ["O", 0.4145, 0.042, 0.7802], ["O", 0.4093, 0.703, 0.394], ["O", 0.1024, 0.6541, 0.1599], ["Y", 0.8581, 0.4749, 0.3617], ["Mg", 0.5032, 0.3465, 0.968], ["Y", 0.2862, 0.281, 0.164], ["O", 0.7615, 0.3988, 0.2107], ["O", 0.4529, 0.9275, 0.2976], ["O", 0.3377, 0.3193, 0.9802], ["O", 0.7476, 0.7074, 0.68], ["Y", 0.3998, 0.5707, 0.0409], ["Mg", 0.0986, 0.4809, 0.1533], ["Mg", 0.1955, 0.0073, 0.0328], ["Y", 0.1269, 0.1998, 0.7143], ["O", 0.6418, 0.8805, 0.8247], ["Y", 0.8667, 0.7349, 0.832], ["O", 0.0339, 0.0482, 0.0752], ["Y", 0.7237, 0.5607, 0.1073], ["O", 0.0151, 0.7807, 0.9476], ["O", 0.0882, 0.2977, 0.1108], ["Mg", 0.163, 0.7325, 0.8754], ["Mg", 0.9227, 0.0477, 0.6333], ["O", 0.4784, 0.238, 0.2158], ["Mg", 0.8043, 0.7307, 0.5205], ["O", 0.5576, 0.9516, 0.5731], ["O", 0.9358, 0.5022, 0.0582], ["O", 0.8866, 0.2848, 0.9613], ["O", 0.3634, 0.7063, 0.1619], ["O", 0.619, 0.1169, 0.3977], ["O", 0.3302, 0.0984, 0.0659], ["O", 0.465, 0.4668, 0.8402], ["Y", 0.7824, 0.2522, 0.8101], ["O", 0.4353, 0.7786, 0.7091], ["Mg", 0.5899, 0.9387, 0.4044], ["Mg", 0.6705, 0.0781, 0.5657], ["Mg", 0.6739, 0.859, 0.0017], ["Mg", 0.5921, 0.3702, 0.2277], ["O", 0.7239, 0.3981, 0.6998], ["O", 0.7096, 0.0966, 0.7296], ["Mg", 0.966, 0.4406, 0.9052], ["Mg", 0.9397, 0.3076, 0.5647], ["O", 0.2491, 0.8559, 0.972], ["Mg", 0.4916, 0.6234, 0.7772], ["O", 0.8858, 0.1702, 0.2361], ["Mg", 0.2982, 0.6073, 0.2923], ["O", 0.4796, 0.5636, 0.6043], ["O", 0.2774, 0.4725, 0.186], ["O", 0.6197, 0.6546, 0.2351], ["Mg", 0.3105, 0.8623, 0.3707], ["Y", 0.5736, 0.6064, 0.4274], ["O", 0.2655, 0.8608, 0.5358], ["Mg", 0.6077, 0.8195, 0.6701], ["O", 0.1771, 0.8529, 0.271], ["O", 0.2024, 0.1663, 0.3], ["Y", 0.2635, 0.4291, 0.8341], ["O", 0.5591, 0.4551, 0.0815], ["O", 0.9086, 0.8816, 0.2774], ["Y", 0.4933, 0.0503, 0.1591], ["O", 0.5168, 0.2931, 0.6002], ["Mg", 0.7554, 0.7784, 0.2697], ["Y", 0.4265, 0.8619, 0.8897], ["Y", 0.3076, 0.6787, 0.5757], ["O", 0.8243, 0.0472, 0.4954], ["Mg", 0.819, 0.5338, 0.6546], ["Mg", 0.2144, 0.7749, 0.1226], ["Mg", 0.3844, 0.4217, 0.5825], ["O", 0.7841, 0.7122, 0.0041], ["O", 0.6746, 0.9081, 0.1776], ["O", 0.9346, 0.5616, 0.7854], ["Mg", 0.4147, 0.1711, 0.6661], ["O", 0.5388, 0.9822, 0.9928], ["O", 0.5885, 0.2434, 0.8677], ["O", 0.2335, 0.4954, 0.6432], ["O", 0.1832, 0.6199, 0.4227], ["Mg", 0.7796, 0.9691, 0.8064]]}, "structure_after_r2scan": {"lattice_angstrom": [[11.294, -0.046, 0.102], [-0.046, 11.381, 0.462], [0.102, 0.462, 11.615]], "sites_fractional": [["O", 0.3488, 0.0898, 0.5282], ["O", 0.7983, 0.3097, 0.4556], ["Y", 0.4539, 0.2225, 0.4102], ["Y", 0.8641, 0.0232, 0.1336], ["Mg", 0.0612, 0.5434, 0.6938], ["O", 0.1362, 0.1197, 0.8677], ["O", 0.1058, 0.4131, 0.8276], ["Mg", 0.0447, 0.2359, 0.2741], ["Mg", 0.0778, 0.841, 0.6037], ["Mg", 0.5758, 0.3172, 0.7441], ["O", 0.9632, 0.9208, 0.7362], ["Mg", 0.481, 0.7786, 0.2208], ["Mg", 0.2886, 0.0466, 0.9179], ["O", 0.5546, 0.693, 0.9895], ["Mg", 0.395, 0.929, 0.6228], ["O", 0.0788, 0.2307, 0.5445], ["Mg", 0.0539, 0.1949, 0.998], ["Mg", 0.8929, 0.3452, 0.1279], ["Mg", 0.9159, 0.9405, 0.4402], ["Mg", 0.9562, 0.6794, 0.0842], ["O", 0.8534, 0.0452, 0.9365], ["O", 0.2987, 0.6308, 0.9045], ["O", 0.0683, 0.9887, 0.5024], ["O", 0.9672, 0.4616, 0.5789], ["Mg", 0.7859, 0.1697, 0.3768], ["Mg", 0.6579, 0.3757, 0.5225], ["O", 0.8715, 0.6585, 0.257], ["O", 0.7344, 0.5462, 0.4949], ["O", 0.3068, 0.3396, 0.4477], ["O", 0.023, 0.4031, 0.3096], ["O", 0.5595, 0.4077, 0.3809], ["Mg", 0.5618, 0.0563, 0.8466], ["O", 0.1368, 0.7015, 0.6987], ["Y", 0.1358, 0.4223, 0.4643], ["Y", 0.032, 0.7494, 0.3277], ["O", 0.6685, 0.7894, 0.4135], ["Mg", 0.1872, 0.1138, 0.4683], ["Mg", 0.0373, 0.964, 0.912], ["O", 0.9297, 0.1888, 0.7219], ["O", 0.9417, 0.7745, 0.5047], ["O", 0.3189, 0.2887, 0.7296], ["O", 0.404, 0.0217, 0.778], ["O", 0.392, 0.7028, 0.3691], ["O", 0.1082, 0.6647, 0.1712], ["Y", 0.8504, 0.4786, 0.3545], ["Mg", 0.5136, 0.3545, 0.9603], ["Y", 0.2916, 0.2845, 0.1547], ["O", 0.7596, 0.4158, 0.2071], ["O", 0.4575, 0.9348, 0.2884], ["O", 0.3458, 0.3774, 0.9906], ["O", 0.7115, 0.6776, 0.6797], ["Y", 0.4009, 0.562, 0.0579], ["Mg", 0.0987, 0.4837, 0.1612], ["Mg", 0.183, 0.0307, 0.1866], ["Y", 0.1227, 0.2578, 0.7306], ["O", 0.7048, 0.8681, 0.8254], ["Y", 0.8667, 0.7461, 0.8306], ["O", 0.0512, 0.0298, 0.0785], ["Y", 0.7014, 0.583, 0.0942], ["O", 0.0234, 0.778, 0.9445], ["O", 0.0971, 0.3027, 0.1167], ["Mg", 0.1652, 0.7378, 0.8575], ["Mg", 0.9748, 0.074, 0.6087], ["O", 0.4787, 0.2317, 0.2126], ["Mg", 0.7794, 0.7144, 0.5188], ["O", 0.5644, 0.9447, 0.5772], ["O", 0.9502, 0.5098, 0.0661], ["O", 0.9047, 0.2954, 0.9706], ["O", 0.3522, 0.7284, 0.1289], ["O", 0.6219, 0.1147, 0.398], ["O", 0.3181, 0.0957, 0.0803], ["O", 0.5045, 0.4554, 0.8098], ["Y", 0.7913, 0.2231, 0.8486], ["O", 0.4591, 0.7601, 0.7229], ["Mg", 0.5845, 0.9403, 0.4097], ["Mg", 0.6646, 0.0859, 0.5722], ["Mg", 0.6657, 0.8459, 0.9977], ["Mg", 0.5951, 0.3633, 0.2252], ["O", 0.7377, 0.3639, 0.692], ["O", 0.6876, 0.1039, 0.7345], ["Mg", 0.9682, 0.4538, 0.9158], ["Mg", 0.8925, 0.3039, 0.5917], ["O", 0.2384, 0.8774, 0.9346], ["Mg", 0.5434, 0.6026, 0.7163], ["O", 0.8838, 0.1826, 0.2325], ["Mg", 0.2647, 0.6328, 0.2698], ["O", 0.4622, 0.5525, 0.5776], ["O", 0.2757, 0.479, 0.1961], ["O", 0.6127, 0.6673, 0.2291], ["Mg", 0.313, 0.8684, 0.3705], ["Y", 0.5593, 0.6028, 0.4101], ["O", 0.2731, 0.8496, 0.5353], ["Mg", 0.6202, 0.8267, 0.6903], ["O", 0.1873, 0.8692, 0.2556], ["O", 0.193, 0.1525, 0.2985], ["Y", 0.2979, 0.4575, 0.8233], ["O", 0.5612, 0.4503, 0.0791], ["O", 0.9002, 0.8992, 0.2819], ["Y", 0.5041, 0.0525, 0.1392], ["O", 0.522, 0.2696, 0.5937], ["Mg", 0.7515, 0.7919, 0.2608], ["Y", 0.421, 0.8052, 0.9017], ["Y", 0.2922, 0.6623, 0.5574], ["O", 0.8296, 0.0598, 0.5143], ["Mg", 0.8098, 0.5214, 0.6639], ["Mg", 0.1987, 0.8017, 0.0954], ["Mg", 0.3769, 0.3967, 0.5846], ["O", 0.8015, 0.7318, 0.0143], ["O", 0.6846, 0.9285, 0.1514], ["O", 0.9105, 0.5654, 0.793], ["Mg", 0.3938, 0.1583, 0.6671], ["O", 0.5172, 0.9522, 0.983], ["O", 0.5902, 0.2219, 0.9006], ["O", 0.2226, 0.4842, 0.6279], ["O", 0.1629, 0.6195, 0.4152], ["Mg", 0.8147, 0.9965, 0.7826]]}, "run_times": ["r²SCAN and HSE06 on the channel's crystal in our DFT code (8 atoms): 26 s on 16 vCPUs (Intel Xeon).", "melt, quench and vibrations of the glass with PET-MAD, 6 runs (116 atoms): 1,567 to 2,259 s each on 4 vCPUs (AMD EPYC).", "r²SCAN relaxation of the glass in our DFT code, 6 runs (116 atoms): 139 to 597 s each on 16 vCPUs (AMD EPYC, Intel Xeon).", "levels of the glass in our DFT code, once with HSE06 and twice with dielectric-dependent PBE0, 6 runs (116 atoms): 293 to 658 s each on 16 vCPUs (AMD EPYC, Intel Xeon).", "melt and quench of the insulator on the channel with PET-MAD, 10 runs (233 atoms): 1,091 to 3,109 s each on 16 vCPUs (AMD EPYC, Intel Xeon).", "r²SCAN relaxation of the stack in our DFT code, 10 runs (233 atoms): 112 to 345 s each on 16 vCPUs (AMD EPYC, Intel Xeon)."]}